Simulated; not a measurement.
{"formula": "C14H20O8", "space_group": "C2", "property": "electric field gradients and quadrupole couplings", "method": {"name": "r²SCAN+rVV10", "program": "dft", "known_error": "In our tests on 74 crystals, 83 quadrupole couplings of various elements lay typically 10% from the measured ones, and within 25% four times in five, though small ones can be far off."}, "notes": ["The gradients are for atoms at rest. Vzz is the tensor's principal value of largest size. A coupling is the size of eQVzz/h, for the isotope's tabulated quadrupole moment Q (Stone, IAEA, INDC(NDS)-0833, 2021). A site's number counts its element's sites in the structure's order.", "Our tests had no ²H. Where water or a CH₃, NH₃ or NH₄ group turns, a measured coupling is an average, and can be far smaller.", "The remaining notes are on the crystal's structure and ground state.", "In a crystal of molecules, the gap in r²SCAN+rVV10 was typically 35 to 45% narrower than by G₀W₀ in our tests."], "caution": "Some of these results are doubtful; see the notes after them.", "values": {"sites": {"C1": {"Vzz_1e21_V_per_m2": 3.73, "asymmetry": 0.22}, "C2": {"Vzz_1e21_V_per_m2": 3.6, "asymmetry": 0.21}, "C3": {"Vzz_1e21_V_per_m2": -1.19, "asymmetry": 0.28}, "C4": {"Vzz_1e21_V_per_m2": -3.95, "asymmetry": 0.71}, "C5": {"Vzz_1e21_V_per_m2": 5.07, "asymmetry": 0.07}, "C6": {"Vzz_1e21_V_per_m2": -3.67, "asymmetry": 0.95}, "C7": {"Vzz_1e21_V_per_m2": 0.86, "asymmetry": 0.86}, "H1": {"Vzz_1e21_V_per_m2": 2.69, "asymmetry": 0.07, "isotope": "2H", "quadrupole_coupling_size_MHz": 0.186, "highest_NQR_line_MHz": 0.143}, "H2": {"Vzz_1e21_V_per_m2": 2.66, "asymmetry": 0.09, "isotope": "2H", "quadrupole_coupling_size_MHz": 0.184, "highest_NQR_line_MHz": 0.142}, "H3": {"Vzz_1e21_V_per_m2": 2.64, "asymmetry": 0.03, "isotope": "2H", "quadrupole_coupling_size_MHz": 0.183, "highest_NQR_line_MHz": 0.139}, "H4": {"Vzz_1e21_V_per_m2": 2.73, "asymmetry": 0.1, "isotope": "2H", "quadrupole_coupling_size_MHz": 0.189, "highest_NQR_line_MHz": 0.146}, "H5": {"Vzz_1e21_V_per_m2": 2.6, "asymmetry": 0.04, "isotope": "2H", "quadrupole_coupling_size_MHz": 0.18, "highest_NQR_line_MHz": 0.137}, "H6": {"Vzz_1e21_V_per_m2": 2.6, "asymmetry": 0.05, "isotope": "2H", "quadrupole_coupling_size_MHz": 0.18, "highest_NQR_line_MHz": 0.137}, "H7": {"Vzz_1e21_V_per_m2": 2.85, "asymmetry": 0.01, "isotope": "2H", "quadrupole_coupling_size_MHz": 0.197, "highest_NQR_line_MHz": 0.148}, "H8": {"Vzz_1e21_V_per_m2": 2.72, "asymmetry": 0.1, "isotope": "2H", "quadrupole_coupling_size_MHz": 0.188, "highest_NQR_line_MHz": 0.146}, "H9": {"Vzz_1e21_V_per_m2": 2.7, "asymmetry": 0.1, "isotope": "2H", "quadrupole_coupling_size_MHz": 0.187, "highest_NQR_line_MHz": 0.145}, "H10": {"Vzz_1e21_V_per_m2": 2.79, "asymmetry": 0.0, "isotope": "2H", "quadrupole_coupling_size_MHz": 0.193, "highest_NQR_line_MHz": 0.145}, "O1": {"Vzz_1e21_V_per_m2": 18.0, "asymmetry": 0.95, "Vzz_axis": "at 34° to its shortest bond (to C)", "isotope": "17O", "quadrupole_coupling_size_MHz": 11.1, "highest_NQR_line_MHz": 2.97}, "O2": {"Vzz_1e21_V_per_m2": 17.8, "asymmetry": 0.93, "Vzz_axis": "at 38° to its shortest bond (to C)", "isotope": "17O", "quadrupole_coupling_size_MHz": 11.0, "highest_NQR_line_MHz": 2.96}, "O3": {"Vzz_1e21_V_per_m2": 15.4, "asymmetry": 0.37, "Vzz_axis": "at 34° to its shortest bond (to C)", "isotope": "17O", "quadrupole_coupling_size_MHz": 9.53, "highest_NQR_line_MHz": 2.79}, "O4": {"Vzz_1e21_V_per_m2": -15.0, "asymmetry": 0.04, "Vzz_axis": "at 89° to its shortest bond (to C)", "isotope": "17O", "quadrupole_coupling_size_MHz": 9.29, "highest_NQR_line_MHz": 2.79}}}, "structure": {"cell": {"a": 16.671, "b": 5.097, "c": 8.366, "beta": 93.39}, "sites": [["C", "4c", -0.0019, -0.0206, 0.255], ["C", "4c", 0.087, 0, 0.691], ["C", "4c", 0.1154, 0.2828, 0.6599], ["C", "4c", 0.118, 0.0389, 0.423], ["C", "4c", 0.1511, 0.5146, 0.0741], ["C", "4c", 0.1599, 0.4039, 0.802], ["C", "4c", 0.1636, 0.2557, 0.5118], ["H", "4c", -0.0023, 0.0292, 0.1276], ["H", "4c", 0.0183, 0.7764, 0.2716], ["H", "4c", 0.0623, 0.4032, 0.6307], ["H", "4c", 0.1083, 0.4795, 0.1647], ["H", "4c", 0.1273, 0.9038, 0.7816], ["H", "4c", 0.1527, 0.9269, 0.3397], ["H", "4c", 0.1647, 0.4365, 0.443], ["H", "4c", 0.1619, 0.7236, 0.0576], ["H", "4c", 0.2077, 0.4153, 0.1064], ["H", "4c", 0.2251, 0.1928, 0.5429], ["O", "4c", 0.0505, 0.1555, 0.3413], ["O", "4c", 0.0951, 0.8628, 0.5426], ["O", "4c", 0.1145, 0.4023, 0.9292], ["O", "4c", 0.2272, 0.495, 0.8051]], "relaxed_in": "r²SCAN+rVV10", "starting_structure": "a measured one from the Crystallography Open Database"}, "ground_state": {"method": "r²SCAN+rVV10", "program": "dft", "energy_above_hull_meV_per_atom": 222, "magnetic_order": "none"}, "notes_on_the_results": {"notes": ["By Löwdin's projections, O1's p orbital along the axis of Vzz holds 1.25 electrons, and the two across it 1.75 each on average; O2's p orbital along the axis of Vzz holds 1.25 electrons, and the two across it 1.75 each on average; O3's p orbital along the axis of Vzz holds 1.27 electrons, and the two across it 1.71 each on average. These counts move charge from anions to cations, so they compare only between sites with like neighbours, and to about 0.03 electron. In our tests such counts followed large changes of a gradient, but not always those of about 10%.", "Where the asymmetry is near 1, Vzz's sign and axis say little.", "The remaining notes are on the crystal's structure and ground state.", "Its volume ends 6% smaller than in the measured structure from which it began. The calculation leaves out thermal and zero-point expansion."]}, "run_times": {"this_property": ["r²SCAN+rVV10 single point with electric field gradients (42 atoms, 128 k-points): 15 s on 16 vCPUs (AMD EPYC).", "r²SCAN+rVV10 single point (42 atoms, 128 k-points): 29 s on 16 vCPUs (AMD EPYC).", "Together these used 12 vCPU-minutes."]}}